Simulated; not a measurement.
{"formula": "RbHo(SeO4)2", "space_group": "P-3", "property": "band gap", "method": {"name": "HSE06, without phonons or spin–orbit coupling", "program": "our DFT code"}, "notes": ["Real 4f levels can lie within the gap, and absorb light below it.", "The remaining notes are on the crystal's structure and ground state.", "Ho is calculated as trivalent, with its 4f electrons held in the core, so their moment and levels are left out. Its PAW file is pslibrary's, regenerated with an added f projector that was set by agreement with VASP."], "values": {"band_gap_eV": 6.16, "gap_type": "direct", "valence_top_at": "Γ", "conduction_bottom_at": "Γ", "least_direct_gap_eV": 6.16}, "structure": {"cell": {"a": 5.388, "c": 8.444}, "sites": [["Rb", "1a", 0, 0, 0], ["Ho", "1b", 0, 0, 0.5], ["Se", "2d", "1/3", "2/3", 0.2686], ["O", "2d", "1/3", "2/3", 0.0776], ["O", "6g", 0.0775, 0.3566, 0.3374]], "relaxed_in": "r²SCAN", "starting_structure": "a calculated one from the Alexandria database"}, "ground_state": {"method": "r²SCAN", "program": "our DFT code", "energy_above_hull_meV_per_atom": 0, "band_gap_eV": 4.88, "magnetic_order_without_4f_moments": "none"}, "notes_on_the_results": {"on_the_method": {"known_error": "In our tests on 19 crystals other than halides to which it gave over 6 eV, HSE06 missed the measured gap, mostly an edge of absorption, by 0.65 eV on average, and was usually too narrow."}}, "run_times": {"this_property": ["Our DFT code, HSE06 single point with band energies (12 atoms, 24 k-points, bands at 1 k-point): 39 s on 16 vCPUs (Intel Xeon)."]}}